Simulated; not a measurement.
{"formula": "RbCuUS3", "space_group": "Cmcm", "property": "lattice thermal conductivity", "of": {"temperature_K": 300}, "method": {"name": "the phonons' Boltzmann equation with three-phonon, four-phonon and isotope scattering but none by spins, and wave-like tunnelling between branches, on forces from r²SCAN", "program": "The DFT code, phono3py 4.13 and FourPhonon 1.3, with our own scripts for the force constants", "known_error": "Our test against measurement left out runs that failed such a check."}, "notes": ["The forces are those of the ferromagnetic state that was calculated, at 0 K. Heat that the spins carry is left out, and so is their scattering of phonons. That scattering would lower the lattice's part, above all where the spins are disordered. In our test at 300 K, MnF₂, MnO and MnTe, and NiO and Fe₂O₃ with a U, came out at 0.7 to 1.4 times their measured conductivities, but Cr₂O₃ at 3.4 times.", "An element's sites are numbered in the order in which the structure lists them.", "Wavevectors q are in the reciprocal axes of the conventional cell. After ≡ comes the shortest equivalent one.", "The vibrations are calculated without spin–orbit coupling, which can shift them with such heavy atoms.", "The remaining notes are on the crystal's structure and ground state.", "A partly filled 5f shell has several states in r²SCAN, and a calculation can end in one that is up to 0.1 eV per atom above the lowest, with another gap and another ranking of the magnetic orders.", "The ground state's moments on uranium are the spins alone, without the orbital moments that spin–orbit coupling brings. The real moments on uranium, and their order, may be quite different, or they may vanish.", "r²SCAN puts the filled 5f levels of uranium too high and the empty ones too low, so the real gap may be much wider than r²SCAN's.", "r²SCAN can choose the wrong magnetic order, or give one to a crystal that really has none."], "caution": "Some of these results are doubtful; see the notes after them.", "values": {"conductivity_W_per_m_K": null}, "structure": {"cell": {"a": 4.037, "b": 14.5, "c": 10.36}, "sites": [["Rb", "4c", 0, 0.2581, 0.25], ["Cu", "4c", 0, 0.5347, 0.25], ["U", "4a", 0, 0, 0], ["S", "4c", 0, 0.944, 0.25], ["S", "8f", 0, 0.3821, 0.5617]], "relaxed_in": "r²SCAN", "starting_structure": "a measured one from the Crystallography Open Database"}, "ground_state": {"method": "r²SCAN", "program": "dft", "energy_above_hull_meV_per_atom": 0, "magnetic_order": "ferromagnetic", "kind_of_order_is_decided_in_this_method": false}, "notes_on_the_results": {"notes": ["The conductivity isn't settled, since the fitted force constants miss the harmonic forces by 5.2%, where the limit is 5%. That is a failure of the fit, which in a magnet or a metal can come of the electrons changing their state as the atoms move.", "The solution itself came to 2.09 W/(m K), as a mean over directions. That and the figures below may be far off, and count as no values. The force constants were fitted to the forces in 118 randomly displaced supercells, with Born charges found by perturbation theory with PBEsol+U, on the crystal as relaxed in that, with a U of 4 eV on uranium.", "By direction, the solution came to 3.26 W/(m K) along a, 0.72 along b and 2.31 along c.", "The heat capacity is 1.54 MJ/(m³ K). In displacements as large as classical thermal motion's, the cubic forces are 24% of the harmonic ones. The strongest bonds set that figure, which says little of a loosely held atom. Over all the modes, most of which carry little heat, the phonons' widths are on average 2.3% of their frequencies. Four-phonon collisions make 16% of the scattering of those that carry the heat.", "Half of the heat is carried by phonons below 44 cm⁻¹, and nine tenths below 96, in a spectrum that reaches 319 and whose widest gap runs from 135 to 182. Half is carried by free paths of over 23 nm, in modes that hold 1.6% of the heat capacity. Half is carried by phonons that are faster than 1.9 km/s, and half by those that live longer than 12 ps. These medians follow whichever modes still carry the heat, so more scattering can raise them. Those figures are of the mean over directions. In the worst one, half of the heat is carried by modes that hold 0.24% of the heat capacity, and the carriers' velocities have a median component that way of 1.2 km/s, and their lifetimes a median of 17 ps. In the best, those are 1.2%, 1.6 km/s and 12 ps.", "By frequency, in steps of 20 cm⁻¹ from zero, the shares of the heat are 11, 33, 26, 16, 6, 4 and 1%, with 4% above 140. By branch, counted from the lowest at each wavevector, the first 6 carry 14, 16, 27, 11, 6 and 4%, and the other 30 together 22%.", "These are the 8 modes with the largest shares of the heat on this mesh of 750 wavevectors, each with its number of equivalent wavevectors, its frequency, speed and lifetime, and their joint share: branch 3 at q = (1/15, 0, 0), ×2, 24 cm⁻¹, 4.2 km/s, 56 ps, 3.3%; branch 3 at q = (0, 0, 1/5), ×2, 29 cm⁻¹, 4.0 km/s, 46 ps, 3.1%; branch 3 at q = (0, 1/5, 1/5), ×4, 30 cm⁻¹, 3.8 km/s, 21 ps, 2.0%; branch 3 at q = (1/15, 1/5, 1/5), ×8, 35 cm⁻¹, 3.3 km/s, 14 ps, 1.7%; branch 2 at q = (1/15, 0, 1/5), ×4, 24 cm⁻¹, 2.8 km/s, 33 ps, 1.6%; branch 3 at q = (1/15, 1/5, 0), ×4, 27 cm⁻¹, 3.8 km/s, 19 ps, 1.5%; branch 2 at q = (1/15, 0, 0), ×2, 13 cm⁻¹, 2.4 km/s, 77 ps, 1.5%; branch 2 at q = (1/15, 1/5, 1/5), ×8, 26 cm⁻¹, 2.5 km/s, 20 ps, 1.5%. The modes nearest Γ also stand for the longer waves that the mesh misses, so their shares, and those of the lowest frequencies, depend on the mesh. The four-phonon rates are sampled at random, so the lifetime and share of a mode that is scattered mostly that way can be far off.", "It would be 26% higher without four-phonon scattering, 1% higher with one isotope of each element, and 3% lower by relaxation times, which treat every collision as resisting the flow. Tunnelling between modes gives 5% of it, or 0.10 W/(m K), which is left out of the shares of the heat above. Our own correction for the longest sound waves, which phono3py's mesh samples poorly, gives 10% of the conductivity. In grains of 100 nm, whose walls scatter every phonon, it is 1.58 W/(m K), or 76% as much. That includes 0.10 W/(m K) of tunnelling, which was calculated again with the walls' scattering added to the modes' widths. Of the heat in those grains, tunnelling aside, half is carried below 50 cm⁻¹ and nine tenths below 106, and the lowest three branches carry 48%. With tunnelling, the conductivity within such a grain is 2.48 W/(m K) along a, 0.52 along b and 1.74 along c. Tunnelling isn't calculated again for the mean values without four-phonon scattering and with one isotope of each element, but is held at 0.10 W/(m K).", "By the fitted force constants, the lowest optical mode at Γ is 47 cm⁻¹, with 48% of its kinetic energy on U, 41% on Rb and 11% on S; and the lowest mode of the waves that double the cell, at the zone-boundary point q = (1, 0, 0) ≡ (0, 1, 0), is 21 cm⁻¹, moving the atoms mostly along c, with 59% of its kinetic energy on U, 22% on S (14% on S2) and 15% on Cu. Under 40 cm⁻¹ the fit can be off by tens of cm⁻¹, and can hide a weak instability. A mode can be low because its atoms are heavy, so these shares needn't show which atom is held most loosely.", "Its harmonic spectrum, by frozen waves, isn't settled, since in the runs for the forces the crystal didn't keep the energy or the gap with which it relaxed. So its stability isn't known, and the same may have spoilt the numbers here.", "The remaining notes are on the crystal's structure and ground state.", "The magnetic order is undecided, since the lowest states are too close to rank with confidence.", "The magnetic order is in doubt, since the runs that ranked the orders may have filled the orbitals differently."]}, "run_times": {"this_property": ["Drawing of randomly displaced supercells: 1 s on 4 vCPUs (AMD EPYC).", "r²SCAN single point, 122 runs (spin-polarised): from 70 s (36 atoms, 3×3×3 k-mesh) to 21 min (60 atoms, 24 k-points) on 16 vCPUs, summing to 9.1 h.", "PBEsol+U single point, 6 runs (12 atoms, spin-polarised): from 18 s (20 k-points, light settings) to 2.2 min (45 k-points) on 4 vCPUs (AMD EPYC), summing to 5.5 min.", "PBEsol+U single point (12 atoms, 45 k-points, spin-polarised): 95 s on 16 vCPUs (AMD EPYC).", "PBEsol+U search for the lowest filling of the orbitals, 3 runs (12 atoms, 10 k-points, spin-polarised, light settings): 23 s to 1.7 min each on 4 vCPUs (AMD EPYC), summing to 3.6 min.", "PBEsol+U relaxation (12 atoms, 48 k-points, spin-polarised, 7 steps): 3.8 min on 4 vCPUs (AMD EPYC).", "PBEsol+U relaxation, 3 runs (12 atoms, spin-polarised): from 41 s (45 k-points, 2 steps) to 83 s (144 k-points, 2 steps) on 16 vCPUs (AMD EPYC), summing to 3.4 min.", "PBEsol+U single point with band energies, 2 runs (12 atoms, 144 k-points, spin-polarised): 39 s (bands at 83 k-points) and 45 s (bands at 31 k-points) on 16 vCPUs.", "PBEsol+U DFPT permittivity and Born charges with their ground state (12 atoms, 81 k-points, 288-point k-mesh for the field's response in a reduced basis, spin-polarised): 6.7 min on 16 vCPUs (AMD EPYC).", "phono3py and FourPhonon, phonon Boltzmann transport with three-phonon scattering and randomly sampled four-phonon processes, after a fit of force constants to given forces (12 atoms, 750 three-phonon q-points): 4.0 min on 16 vCPUs (Intel Xeon).", "Together these used 151 vCPU-hours."]}}